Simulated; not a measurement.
{"series": "The size of Cr on a site of Al in metals", "what_changes": "the host", "about": "These values are gathered from the members' own records, and the series may have further members that aren't given here. A pair of members is compared in the methods that have both. The methods disagree on it if two put it in opposite orders, each by more than any stated margin, and it's otherwise too close to tell if one is within that margin. Signs are counted likewise. A percentage is null where the mean size is within the margin. Agreement between methods doesn't show that they're right.", "quantities": [{"quantity": "the relaxation volume, in Å³", "methods_and_checks": ["Plane-wave PAW DFT, from supercells' stresses, with each method on its own lattice. On about 4×4×4 k-points the main method (PBEsol, or RPBE in Fe, Co and Ni) missed 63 measured volumes of solutes and vacancies in elemental metals by just over 25% of their mean size on average, with every clear sign right, which narrowly fails a mark that was set beforehand. It was worst in iron and for both vacancies that were checked, whose contractions came out about twice the measured ones. No compound was checked. The series' departures from straight lines depend on the k-mesh, and are unsure."], "members": [{"member": "B2 NiAl", "PBEsol": 0.1, "r²SCAN": 1.4, "RPBE": 1.0}, {"member": "B2 RuAl", "PBEsol": -1.6, "r²SCAN": -1.4, "RPBE": -1.6}, {"member": "L1₂ Al3Sc", "PBEsol": 0.0, "r²SCAN": 2.3, "RPBE": 1.4}, {"member": "θ-phase CuAl2", "PBEsol": -3.4, "r²SCAN": -0.9, "RPBE": -1.9}], "agreement": {"margin": 0.7, "all methods": {"on_each_member's_sign": {"agree": 2, "disagree": 0, "too_close_to_tell": 2}, "on_each_pair's_order": {"agree": 4, "disagree": 0, "too_close_to_tell": 2}}, "r²SCAN against PBEsol": {"on_each_member's_sign": {"agree": 2, "disagree": 0, "too_close_to_tell": 2}, "on_each_pair's_order": {"agree": 4, "disagree": 0, "too_close_to_tell": 2}, "mean_difference": 1.57, "mean_absolute_difference_as_percent_of_the_mean_size": 123.5, "mean_absolute_difference_in_changes_between_members_as_percent_of_their_mean_size": 65.3}, "RPBE against PBEsol": {"on_each_member's_sign": {"agree": 2, "disagree": 0, "too_close_to_tell": 2}, "on_each_pair's_order": {"agree": 4, "disagree": 0, "too_close_to_tell": 2}, "mean_difference": 0.95, "mean_absolute_difference_as_percent_of_the_mean_size": 74.5, "mean_absolute_difference_in_changes_between_members_as_percent_of_their_mean_size": 41.3}}}]}